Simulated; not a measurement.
{"formula": "Ba2ZnAl5", "space_group": "Cmcm", "property": "orbital make-up of the electronic states", "method": {"name": "r²SCAN, with Löwdin's projections of the states", "program": "our DFT code", "known_error": "In our tests on 61 crystals, our DFT code and VASP agreed within 0.05 eV on a centre and 1 point on a share nine times in ten, but another choice of orbitals often changes a share by 10 to 60% of itself, and typically moves a centre by 0.1 eV, or by 0.3 for an early metal's d and 0.7 for a metal's p."}, "notes": ["Our DFT code projects the states on free atoms' orbitals, made orthogonal by Löwdin's method, and our own script averages over energy, so counts and shares are approximate.", "A shell's centre is the mean energy of the middle 80% of its filled states, over all its element's atoms, and its marks are the means around their 10% and 90% points. Its count includes its share of the bonds, so a formally empty shell has one too.", "In our tests against measurement (in arXiv:1505.05245 and arXiv:2007.11150), r²SCAN put the d states of Zn and Cd 1.6 to 3.2 eV too high.", "Energies are from the Fermi level, and states are counted down to −17 eV. A shell may have gaps between its marks, so its centre is a mean and needn't be a level. Weight in a distant band can pull a mark far out, and the centre too.", "Densities of states are of both spins, and are converged to about 5%, except beside narrow peaks and in dips. Those at the Fermi level are averaged over about 0.1 eV, so beside a steep edge they take in its tail.", "The rest of the states lies in shells that aren't named, such as most elements' outer s, or in no orbital, as between the atoms. Most metals' empty p shells aren't projected on, so their neighbours' counts and shares take in part of that weight.", "The empty d shell of Ba is projected on for the shares, and not for the counts.", "The d shell of Ba is wide enough to take in part of the neighbours' states, so its weight at the Fermi level can be too high.", "These states are calculated without spin–orbit coupling, which would split Ba 5p."], "caution": "The crystal's structure or ground state is in some doubt; see the notes after the results.", "structure": {"cell": {"a": 4.74, "b": 17.611, "c": 9.608}, "sites": [["Ba", "4a", 0, 0, 0], ["Ba", "4c", 0, 0.1984, 0.25], ["Zn", "4c", 0, 0.5564, 0.25], ["Al", "4c", 0, 0.4035, 0.25], ["Al", "8f", 0, 0.1891, 0.6086], ["Al", "8f", 0, 0.3501, 0.5164]], "relaxed_in": "r²SCAN", "starting_structure": "a calculated one from the Alexandria database"}, "values": {"filled_shells": {"Ba 5p": {"electrons_per_atom": 5.9, "centre_eV": -13.6, "lower_mark_eV": -13.8, "upper_mark_eV": -12.5}, "Zn 3d": {"electrons_per_atom": 10.0, "centre_eV": -7.4, "lower_mark_eV": -7.5, "upper_mark_eV": -7.3}, "Al 3p": {"electrons_per_atom": 2.5, "centre_eV": -2.7, "lower_mark_eV": -7.2, "upper_mark_eV": -0.7}}, "states_at_the_fermi_level_per_eV_per_atom": 0.44, "mean_states_per_eV_per_atom_in_ranges_from_the_fermi_level": {"−1.5 to 0 eV": 0.47, "−0.3 to 0 eV": 0.42, "0 to 0.3 eV": 0.49, "0 to 1.5 eV": 0.48}, "shares_at_the_fermi_level_percent": {"Al 3p": 39, "Ba 5d": 37, "the rest": 23}, "states_at_the_fermi_level_per_eV_per_atom_of_its_element": {"Ba 5d": 0.65, "Zn 3d": 0.008, "Al 3p": 0.28}}, "ground_state": {"method": "r²SCAN", "program": "our DFT code", "energy_above_hull_meV_per_atom": 88, "magnetic_order": "ferromagnetic", "kind_of_order_is_decided_in_this_method": false}, "notes_on_the_results": {"notes": ["Within 1.5 eV of the Fermi level the density of states, per eV and atom and averaged over about 0.1 eV, is highest (0.69) at −1.45 eV. It stays above half of that from −2.28 to −0.53 eV, which reaches beyond those 1.5 eV. Within 1.5 eV of the Fermi level it is lowest (0.32) at −0.40 eV.", "The remaining notes are on the crystal's structure and ground state.", "The magnetic order is undecided, since no order with opposed spins was tried. DFT often gives a metal weak moments that the real one lacks, so this one's may not be real."]}, "run_times": {"this_property": ["Our DFT code, r²SCAN single point with density of states, 4 runs (16 atoms, 1,372-point k-mesh for the density of states, spin-polarised): from 84 s (256 k-points) to 4.2 min (864 k-points) on 16 vCPUs (AMD EPYC), summing to 12 min.", "Of these, the runs added for the analysis of the shells (methods run: r²SCAN) used 1.8 vCPU-hours.", "Of these, the runs added for the analysis of the Fermi level (methods run: r²SCAN) used 90 vCPU-minutes.", "A calculation may also rest on runs that weren't added for it."]}}